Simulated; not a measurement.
{"formula": "RbMgScBr6", "space_group": "P-31c", "property": "phonon spectrum", "method": {"name": "harmonic phonons by finite displacements in r²SCAN+rVV10", "program": "The DFT code for the forces and phonopy 4.13 for the interpolation, with our own scripts for the force constants and sums", "known_error": "In our tests of r²SCAN on insulators without moments, the highest optical frequency at Γ, without any longitudinal shift, was typically 1.3% from the measured one (91 crystals) and the entropy at 298 K 1.2% (62), with nine in ten within about 6 and 4%, but one soft polar mode was 30% too low."}, "notes": ["The force constants are from frozen waves at 4 distinct wavevectors, on a superlattice that is at least 13 Å across.", "The LO–TO splitting is from Born charges and ε∞ found by perturbation theory with r²SCAN.", "The optical frequencies at Γ are without the shift of the longitudinal modes.", "The sums over the modes are given whether or not the crystal survives to each temperature, and leave out anharmonicity and thermal expansion.", "An instability between the calculated wavevectors could be missed, as could a weak one to a uniform strain.", "The Debye temperature is that of a Debye spectrum with the same mean frequency, and can lie far from the usual one, which rests on the sound waves.", "The dispersion's lines are in the reciprocal axes of the conventional cell, and run from Γ up to the wave that doubles the primitive cell. A point with * is interpolated, which is least sure for the lowest branches, and can make a real mode imaginary. At ζ = 0 the longitudinal modes have their shift for that direction.", "The remaining notes are on the crystal's structure and ground state.", "The gap of a halide in r²SCAN+rVV10 is typically 25 to 35% too narrow, by our tests."], "caution": "Some of these results are doubtful; see the notes after them.", "structure": {"cell": {"a": 6.862, "c": 14.996}, "sites": [["Rb", "2b", 0, 0, 0], ["Mg", "2c", "1/3", "2/3", 0.25], ["Sc", "2d", "2/3", "1/3", 0.25], ["Br", "12i", 0.0017, 0.3703, 0.6479]], "relaxed_in": "r²SCAN+rVV10", "starting_structure": "a calculated one from the Alexandria database"}, "values": {"has_imaginary_modes": null, "highest_frequency_cm-1": 321, "optical_frequencies_at_gamma_cm-1": [24, 24, 24, 41, 42, 42, 44, 44, 56, 56, 58, 59, 59, 64, 71, 75, 75, 80, 80, 90, 91, 92, 103, 103, 104, 104, 105, 130, 130, 134, 134, 135, 135, 136, 136, 145, 148, 173, 175, 197, 198, 211, 211, 212, 212, 254, 254, 255, 255, 294, 320], "highest_longitudinal_frequency_at_gamma_cm-1": 321, "frequencies_at_zone_boundary_cm-1": {"M": [11, 12, 22, 26, 29, 44, 46, 46, 48, 54, 55, 56, 58, 59, 63, 68, 69, 70, 72, 76, 81, 87, 87, 91, 92, 96, 99, 105, 110, 110, 110, 113, 126, 130, 140, 140, 143, 144, 148, 151, 173, 174, 197, 197, 217, 220, 236, 244, 256, 263, 273, 275, 276, 285], "L": [12, 12, 26, 26, 34, 34, 45, 45, 53, 53, 56, 56, 58, 58, 61, 61, 70, 70, 75, 75, 87, 87, 90, 90, 94, 94, 100, 100, 110, 110, 112, 112, 128, 128, 140, 140, 143, 143, 150, 150, 173, 173, 197, 197, 218, 218, 239, 239, 260, 260, 276, 276, 279, 279], "A": [16, 16, 16, 16, 19, 19, 43, 43, 43, 43, 51, 51, 58, 58, 58, 58, 65, 65, 78, 78, 78, 78, 91, 91, 104, 104, 104, 104, 105, 105, 132, 132, 132, 132, 136, 136, 136, 136, 147, 147, 174, 174, 198, 198, 211, 211, 211, 211, 254, 254, 254, 254, 320, 320]}, "dispersion_cm-1": {"(ζ, 0, 0)": {"ζ = 0": [0, 0, 0, 24, 24, 24, 41, 42, 42, 44, 44, 56, 57, 58, 59, 64, 65, 71, 75, 75, 80, 80, 90, 91, 92, 103, 103, 104, 104, 105, 130, 130, 134, 134, 135, 135, 136, 136, 145, 148, 173, 175, 197, 198, 211, 212, 212, 252, 254, 255, 255, 283, 294, 320], "ζ = 1/4*": [7, 13, 21, 25, 35, 40, 43, 44, 45, 46, 47, 53, 56, 57, 57, 61, 68, 71, 75, 77, 80, 82, 90, 92, 94, 99, 103, 104, 106, 108, 120, 121, 128, 130, 138, 139, 140, 141, 148, 149, 173, 174, 196, 196, 214, 216, 232, 248, 260, 261, 262, 282, 285, 295], "ζ = 1/2": [11, 12, 22, 26, 29, 44, 46, 46, 48, 54, 55, 56, 58, 59, 63, 68, 69, 70, 72, 76, 81, 87, 87, 91, 92, 96, 99, 105, 110, 110, 110, 113, 126, 130, 140, 140, 143, 144, 148, 151, 173, 174, 197, 197, 217, 220, 236, 244, 256, 263, 273, 275, 276, 285]}, "(ζ, ζ, 0)": {"ζ = 0": [0, 0, 0, 24, 24, 24, 41, 42, 42, 44, 44, 56, 57, 58, 59, 64, 65, 71, 75, 75, 80, 80, 90, 91, 92, 103, 103, 104, 104, 105, 130, 130, 134, 134, 135, 135, 136, 136, 145, 148, 173, 175, 197, 198, 211, 212, 212, 252, 254, 255, 255, 283, 294, 320], "ζ = 1/3*": [26, 26, 30, 30, 40, 41, 43, 43, 44, 44, 56, 56, 59, 61, 61, 61, 65, 74, 76, 78, 84, 84, 87, 87, 96, 102, 102, 102, 107, 107, 115, 115, 118, 124, 141, 141, 147, 149, 149, 149, 173, 173, 203, 204, 223, 223, 225, 225, 261, 261, 267, 267, 284, 291], "ζ = 1/2": [11, 12, 22, 26, 29, 44, 46, 46, 48, 54, 55, 56, 58, 59, 63, 68, 69, 70, 72, 76, 81, 87, 87, 91, 92, 96, 99, 105, 110, 110, 110, 113, 126, 130, 140, 140, 143, 144, 148, 151, 173, 174, 197, 197, 217, 220, 236, 244, 256, 263, 273, 275, 276, 285]}, "(0, 0, ζ)": {"ζ = 0": [0, 0, 0, 24, 24, 24, 42, 42, 44, 44, 45, 56, 56, 58, 59, 59, 64, 71, 75, 75, 80, 80, 90, 91, 92, 103, 103, 104, 104, 114, 130, 130, 134, 134, 135, 135, 136, 136, 145, 148, 173, 175, 198, 198, 211, 211, 212, 212, 254, 254, 255, 255, 320, 321], "ζ = 1/4*": [8, 8, 11, 22, 22, 23, 43, 43, 44, 44, 47, 56, 57, 57, 59, 59, 64, 68, 76, 76, 80, 80, 90, 91, 97, 103, 103, 104, 104, 111, 130, 130, 133, 133, 136, 136, 136, 136, 146, 148, 173, 175, 198, 198, 211, 211, 212, 212, 254, 254, 255, 255, 320, 320], "ζ = 1/2": [16, 16, 16, 16, 19, 19, 43, 43, 43, 43, 51, 51, 58, 58, 58, 58, 65, 65, 78, 78, 78, 78, 91, 91, 104, 104, 104, 104, 105, 105, 132, 132, 132, 132, 136, 136, 136, 136, 147, 147, 174, 174, 198, 198, 211, 211, 211, 211, 254, 254, 254, 254, 320, 320]}}, "density_of_states": {"bin_width_cm-1": 20, "percent_of_modes": [4, 7, 16, 11, 10, 10, 8, 8, 4, 3, 4, 3, 3, 6, 3, 0]}, "mean_frequency_cm-1": 122, "mean_frequency_by_element_cm-1": {"Rb": 70, "Mg": 218, "Sc": 215, "Br": 99}, "debye_temperature_of_the_mean_frequency_K": 233, "widest_gap_cm-1": 22, "branch_groups": [{"branches": 40, "range_cm-1": [0, 151], "kinetic_energy_percent": {"Br": 80, "Rb": 15}}, {"branches": 2, "range_cm-1": [173, 175], "kinetic_energy_percent": {"Br": 99}}, {"branches": 12, "range_cm-1": [196, 321], "kinetic_energy_percent": {"Mg": 43, "Sc": 39, "Br": 18}}], "zero_point_energy_meV_per_atom": 22.6, "vibrational_free_energy_meV_per_atom": {"50 K": 21, "100 K": 13, "200 K": -17, "298 K": -58, "600 K": -227, "1000 K": -512}, "vibrational_entropy_J_per_K_mol_atoms": {"50 K": 9.7, "100 K": 20.6, "200 K": 35.3, "298 K": 44.7, "600 K": 61.8, "1000 K": 74.4}, "isochoric_heat_capacity_J_per_K_mol_atoms": {"50 K": 12.3, "100 K": 18.9, "200 K": 23.0, "298 K": 24.0, "600 K": 24.7, "1000 K": 24.9}, "isochoric_specific_heat_at_298_K_J_per_g_K": 0.34, "mean_on_site_force_constant_N_per_m": {"Rb": 29, "Mg": 74, "Sc": 139, "Br": 61}, "rms_displacement_along_one_axis_at_298_K_Å": null, "rms_displacement_along_one_axis_at_0_K_Å": null, "rms_displacement_by_axis_at_298_K_Å": null}, "ground_state": {"method": "r²SCAN+rVV10", "program": "dft", "energy_above_hull_meV_per_atom": 28, "magnetic_order": "none"}, "notes_on_the_results": {"notes": ["The zone's boundary is listed only where a wave doubles the cell. The softest mode there has 89% of its kinetic energy on Br, and moves the atoms mostly perpendicular to c. Br moves furthest.", "A mode at Γ or on the zone's boundary is too soft, beside the calculation's noise, to be sure of its frequency or that it's real, so the displacements are unsettled and may be far off, and the sums at 50 to 200 K are less sure than the rest."]}, "run_times": {"this_property": ["r²SCAN+rVV10 single point (18 atoms, 24 k-points): 11 s on 4 vCPUs (AMD EPYC).", "r²SCAN+rVV10 single point, 47 runs: from 5 s (18 atoms, 24 k-points) to 68 s (36 atoms, 12 k-points) on 16 vCPUs, summing to 16 min.", "r²SCAN DFPT permittivity and Born charges with their ground state (18 atoms, 32 k-points, further k-points of its own for the field's response): 23 s on 16 vCPUs (Intel Xeon).", "phonopy, phonon spectrum and thermal properties from given force constants (18 atoms): 3 s on 4 vCPUs (AMD EPYC).", "phonopy, phonon density of states from given force constants (18 atoms): 2 s on 4 vCPUs (AMD EPYC).", "phonopy, phonon dispersion from given force constants (18 atoms): 1 s on 4 vCPUs (AMD EPYC).", "Together these used 4.5 vCPU-hours."]}}